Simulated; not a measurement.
{"material": "ErBi on AlGaN₂(0001)", "family": "contacts to nitride semiconductors", "design": {"semiconductor": "AlGaN2", "face": "(0001)", "contact": "ErBi"}, "name": "ErBi on AlGaN₂(0001)", "semiconductor": "AlGaN2", "semiconductor_face": "(0001)", "contact": "ErBi", "contact_structure": "relaxed from COD 1539423", "contact_space_group": "Fm-3m", "spin": "none, so any magnetic order is left out", "terminating_element": null, "segregated_element": null, "method": "Periodic cells of alternating semiconductor and contact, each with two interfaces and its own orientation of the contact, which takes the strain. The learned potential PET-MAD chose each cell's endings and arrangement. Our DFT code then relaxed all but the semiconductor's middle in r²SCAN (PAW, 480 eV). That build's own runs of the bulk crystals set its energies and levels against tables of the crystals' lattices, energies of formation and HSE06 band edges. A barrier joins r²SCAN's Fermi level to the bulk's HSE06 band edges through the electrostatic potential in that middle, with spin–orbit coupling in the valence edge. It is the named face's, and the interface energy is the mean of that face's and the opposite one's. The interface energy is against the bulk semiconductor and the strained contact, whose strain energy is the learned potential's, at the chemical potentials given, which are in the middle of any range that is left free, and against the pure element for any added atoms. That with no reservoir has each cell at the potentials that favour it least, of those that the two crystals allow with the difference between the two mixed elements held as given. A relaxation has settled once its forces are under 0.12 eV/Å and the next step promises under 0.03 eV, or once they are under 0.35 eV/Å and two steps have gained under 0.03 eV.", "check_against_measurements": {"summary": "This method failed its comparison with measurements on such contacts. Against published electron barriers of 13 contacts on GaN and AlN, it was 1.16 eV off (root mean square), though studies of n-type and p-type layers differ by more than that among themselves. Within one study, the difference between two contacts was 1.00 eV off, which is worse than the 0.42 eV of predicting none. AlGaN₂, BN, most compounds and interface energies are unchecked. That comparison came before the search was made to favour stoichiometric faces, and a rerun of most of its cases was still worse than predicting none. The calculated gaps of GaN and AlN are 3.15 and 5.61 eV, against a measured 3.43 (Liu et al., MRS Proceedings) and 6.02 (Physical Review B 82, 075208, 2010). So these values are this method's, and aren't known to be a real contact's.", "properties": {}}, "notes": ["across this face the ordered alloy is a stack of pure planes, and each face is tried with only three of its four endings, so which parent compound's layer the contact meets, and a surplus of up to a plane, needn't be a preference", "on this polar face the barrier is rough, as the potential's slope in the semiconductor's middle is followed in a straight line to the face", "the 4f electrons of Er are held in the core, as for a trivalent atom", "every interface is clean and at 0 K; the search lets the outer 3 to 4 Å of each crystal mix, which for a reactive metal can take up most or all of the contact, as that may be only 11 Å thick", "the search is short and can miss the lowest arrangement, and the barriers have no image lowering or band bending", "the k-mesh is shifted to leave out the zone's centre, so states at a band's very edge aren't sampled; a negative barrier means that the Fermi level lies in the band, and its size is rough", "VASP supplied the band edges' small steps from the k-mesh to the true extrema, and the spin–orbit shift", "the learned potential was given Y in place of Er", "the two mixed elements' chemical potentials differ as the energies of formation of AlN and GaN do, or as nearly as the contact allows", "in choosing the cells, any more or less N than a stoichiometric face has was priced at whichever end of the semiconductor's range of chemical potentials favours it least", "AlGaN₂ is an ordered crystal, which stands for the alloy with equal parts", "the search could add or remove outer atoms, so the element that meets the contact needn't be the one that usually ends this face"], "caution": "Some of these results are doubtful; see the notes after them.", "electron_barrier_eV": 1.31, "hole_barrier_eV": 2.87, "hse06_band_gap_eV": 4.18, "interface_energy_J_per_m2": 0.55, "interface_energy_with_no_reservoir_J_per_m2": 1.41, "values_are": "means over the cells", "cells_without_a_result": 0, "barrier_standard_error_eV": 0.19, "barrier_standard_error_is": "from the 0.27 eV by which such a contact's cells usually scatter", "chemical_potentials_against_the_elements_eV": {"Al": -2.6, "Ga": -0.65, "N": -0.65, "Er": -1.04, "Bi": -1.04}, "cells": [{"contact_face": "(111)", "contact_strains_percent": [-5.9, -5.9], "area_angstrom2": 60.0, "formula": "Al28Bi12Er16Ga31N63", "electron_barrier_eV": 1.12, "hole_barrier_eV": 3.06, "interface_energy_J_per_m2": 0.52, "rough_electron_barrier_at_the_opposite_face_eV": 2.79, "k_mesh": [4, 4, 1], "largest_force_eV_per_angstrom": 0.128, "relaxation_settled": true, "thickest_mixed_layer_angstrom": 0.0, "contact_atoms": 28, "contact_atoms_over_3.6_angstrom_from_the_semiconductors": 19, "structure_from_the_learned_potential": {"lattice_angstrom": [[-1.573, 8.172, 0.0], [-6.291, -5.448, 0.0], [1.581, 4.342, 35.909]], "species": ["Bi", "Bi", "Bi", "Bi", "Er", "Er", "Er", "Er", "N", "N", "N", "N", "N", "N", "N", "Ga", "Ga", "Ga", "Ga", "Ga", "Ga", "N", "N", "N", "N", "N", "N", "N", "Al", "Al", "Al", "Al", "Al", "Al", "Al", "N", "N", "N", "N", "N", "N", "N", "Ga", "Ga", "Ga", "Ga", "Ga", "Ga", "Ga", "N", "N", "N", "N", "N", "N", "N", "Al", "Al", "Al", "Al", "Al", "Al", "Al", "N", "N", "N", "N", "N", "N", "N", "Ga", "Ga", "Ga", "Ga", "Ga", "Ga", "Ga", "N", "N", "N", "N", "N", "N", "N", "Al", "Al", "Al", "Al", "Al", "Al", "Al", "N", "N", "N", "N", "N", "N", "N", "Ga", "Ga", "Ga", "Ga", "Ga", "Ga", "Ga", "Al", "Al", "Al", "N", "N", "N", "N", "N", "N", "N", "Al", "Al", "Al", "Al", "Ga", "Ga", "Ga", "N", "N", "N", "N", "Ga", "N", "N", "N", "Er", "Er", "Er", "Er", "Bi", "Bi", "Bi", "Bi", "Er", "Er", "Er", "Er", "Bi", "Bi", "Bi", "Bi", "Er", "Er", "Er", "Er"], "cartesian_positions_angstrom": [[-4.042, 2.089, -14.37], [-6.089, -4.555, -14.377], [-7.177, -0.262, -14.378], [-3.139, -1.812, -14.25], [-5.84, -2.004, -12.218], [-1.962, 0.605, -12.214], [-3.216, 4.113, -12.213], [-6.293, 1.812, -11.562], [-1.575, 2.72, -10.918], [-0.258, 0.074, -10.777], [-6.231, -0.266, -10.779], [-4.526, 2.904, -10.776], [-3.16, 0.018, -10.448], [-4.734, -2.748, -10.452], [-3.122, 5.445, -10.449], [-6.3, -3.731, -9.85], [-3.229, 1.867, -9.847], [-1.487, 4.581, -9.848], [-1.553, -0.945, -9.782], [-4.761, 4.537, -9.782], [-4.701, -0.877, -9.782], [-6.316, -3.645, -7.924], [-3.144, 1.844, -7.923], [-1.549, 4.523, -7.923], [-1.566, -0.911, -7.864], [-4.723, 4.535, -7.864], [-4.72, -0.903, -7.864], [-6.292, 1.815, -7.825], [-7.816, 2.688, -7.317], [-4.773, 2.7, -7.317], [-3.139, 5.435, -7.317], [-3.139, 0.01, -7.317], [-4.732, -2.725, -7.316], [-6.284, 0.058, -7.317], [-1.573, 2.723, -7.314], [-4.724, -2.728, -5.431], [-6.296, -0.013, -5.414], [-3.148, 0.006, -5.431], [-4.706, 2.727, -5.414], [-0.01, 0.011, -5.414], [-1.574, 2.724, -5.434], [-3.14, 5.446, -5.431], [-6.294, -3.634, -4.756], [-1.57, 4.54, -4.756], [-4.722, -0.908, -4.763], [-6.292, 1.816, -4.78], [-1.572, -0.904, -4.763], [-3.147, 1.82, -4.756], [-4.717, 4.538, -4.763], [-6.291, -3.632, -2.798], [-1.573, 4.54, -2.798], [-4.718, -0.908, -2.798], [-6.291, 1.816, -2.798], [-1.573, -0.908, -2.798], [-3.145, 1.816, -2.798], [-4.718, 4.54, -2.798], [-4.718, -2.724, -2.226], [-6.291, 0.0, -2.226], [-3.145, 0.0, -2.226], [-4.718, 2.724, -2.226], [0.0, 0.0, -2.226], [-1.573, 2.724, -2.226], [-3.145, 5.448, -2.226], [-4.718, -2.724, -0.334], [-6.291, 0.0, -0.334], [-3.145, 0.0, -0.334], [-4.718, 2.724, -0.334], [0.0, 0.0, -0.334], [-1.573, 2.724, -0.334], [-3.145, 5.448, -0.334], [-6.291, -3.632, 0.334], [-1.573, 4.54, 0.334], [-4.718, -0.908, 0.334], [-6.291, 1.816, 0.334], [-1.573, -0.908, 0.334], [-3.145, 1.816, 0.334], [-4.718, 4.54, 0.334], [-6.291, -3.632, 2.3], [-1.573, 4.54, 2.3], [-4.718, -0.908, 2.3], [-6.291, 1.816, 2.3], [-1.573, -0.908, 2.3], [-3.145, 1.816, 2.3], [-4.718, 4.54, 2.3], [-4.718, -2.724, 2.872], [-6.291, 0.0, 2.872], [-3.145, 0.0, 2.872], [-4.718, 2.724, 2.872], [0.0, 0.0, 2.872], [-1.573, 2.724, 2.872], [-3.145, 5.448, 2.872], [-4.721, -2.731, 4.792], [-6.305, -0.01, 4.769], [-3.144, 0.008, 4.782], [-4.704, 2.727, 4.789], [-0.01, 0.015, 4.783], [-1.571, 2.726, 4.765], [-3.144, 5.444, 4.803], [-6.311, -3.614, 5.439], [-1.571, 4.515, 5.436], [-4.721, -0.902, 5.39], [-6.295, 1.813, 5.366], [-1.575, -0.905, 5.406], [-3.119, 1.826, 5.432], [-4.723, 4.541, 5.416], [-3.085, 5.44, 7.907], [-4.775, -2.68, 7.93], [-3.177, 0.022, 7.908], [-6.295, 1.807, 7.316], [-6.321, -3.601, 7.432], [-3.106, 1.826, 7.416], [-1.572, 4.492, 7.426], [-4.72, 4.539, 7.5], [-1.567, -0.905, 7.433], [-4.726, -0.897, 7.36], [-4.718, 2.644, 7.872], [-6.247, -5.418, 7.873], [-6.309, 0.002, 7.891], [-1.58, 2.717, 8.194], [-1.567, -0.846, 10.047], [-4.717, 4.49, 9.877], [-4.795, -0.838, 10.462], [-4.778, 2.67, 9.77], [-7.814, 2.68, 9.761], [-6.284, 0.048, 9.746], [-1.586, 2.719, 10.161], [-6.301, 1.792, 10.446], [-3.181, 0.006, 9.824], [-3.138, 5.465, 9.922], [-4.705, -2.687, 9.876], [-3.342, 1.788, 11.199], [-1.433, 4.687, 11.208], [-6.2, -3.773, 11.134], [-3.192, -1.976, 12.373], [-6.328, 1.671, 13.33], [-5.684, -2.393, 13.856], [-2.129, 0.398, 13.711], [-3.167, 4.105, 13.725], [-1.587, 2.529, 15.872], [-4.677, -0.123, 15.589], [-2.315, 6.554, 15.552], [-5.539, 3.871, 15.625], [-7.042, -0.548, 17.605], [-4.018, 2.043, 17.639], [-6.232, -4.821, 17.612], [-3.126, -2.0, 17.554], [-2.277, 0.279, 19.564], [-5.552, -2.423, 19.531], [-3.146, 4.276, 19.548], [-6.288, 1.619, 19.745]]}, "structure_relaxed_in_r2scan": {"lattice_angstrom": [[-1.573, 8.172, 0.0], [-6.291, -5.448, 0.0], [1.446, 4.293, 35.58]], "species": ["Bi", "Bi", "Bi", "Bi", "Er", "Er", "Er", "Er", "N", "N", "N", "N", "N", "N", "N", "Ga", "Ga", "Ga", "Ga", "Ga", "Ga", "N", "N", "N", "N", "N", "N", "N", "Al", "Al", "Al", "Al", "Al", "Al", "Al", "N", "N", "N", "N", "N", "N", "N", "Ga", "Ga", "Ga", "Ga", "Ga", "Ga", "Ga", "N", "N", "N", "N", "N", "N", "N", "Al", "Al", "Al", "Al", "Al", "Al", "Al", "N", "N", "N", "N", "N", "N", "N", "Ga", "Ga", "Ga", "Ga", "Ga", "Ga", "Ga", "N", "N", "N", "N", "N", "N", "N", "Al", "Al", "Al", "Al", "Al", "Al", "Al", "N", "N", "N", "N", "N", "N", "N", "Ga", "Ga", "Ga", "Ga", "Ga", "Ga", "Ga", "Al", "Al", "Al", "N", "N", "N", "N", "N", "N", "N", "Al", "Al", "Al", "Al", "Ga", "Ga", "Ga", "N", "N", "N", "N", "Ga", "N", "N", "N", "Er", "Er", "Er", "Er", "Bi", "Bi", "Bi", "Bi", "Er", "Er", "Er", "Er", "Bi", "Bi", "Bi", "Bi", "Er", "Er", "Er", "Er"], "cartesian_positions_angstrom": [[-4.038, 2.063, -14.272], [-6.083, -4.494, -14.306], [-7.208, -0.231, -14.272], [-3.125, -1.798, -14.107], [-5.884, -1.968, -12.159], [-1.902, 0.62, -12.162], [-3.221, 4.053, -12.153], [-6.288, 1.815, -11.588], [-1.573, 2.724, -10.913], [-0.224, 0.049, -10.766], [-6.221, -0.221, -10.762], [-4.562, 2.894, -10.758], [-3.143, 0.02, -10.456], [-4.736, -2.734, -10.46], [-3.129, 5.437, -10.454], [-6.282, -3.74, -9.854], [-3.241, 1.86, -9.853], [-1.485, 4.602, -9.852], [-1.548, -0.954, -9.785], [-4.77, 4.542, -9.784], [-4.69, -0.864, -9.787], [-6.317, -3.647, -7.921], [-3.144, 1.847, -7.919], [-1.546, 4.524, -7.919], [-1.566, -0.911, -7.859], [-4.724, 4.537, -7.858], [-4.718, -0.901, -7.86], [-6.291, 1.816, -7.802], [-7.818, 2.688, -7.318], [-4.771, 2.702, -7.319], [-3.138, 5.436, -7.32], [-3.138, 0.013, -7.32], [-4.733, -2.724, -7.32], [-6.282, 0.057, -7.318], [-1.572, 2.724, -7.32], [-4.723, -2.729, -5.426], [-6.295, -0.015, -5.407], [-3.147, 0.006, -5.426], [-4.703, 2.728, -5.407], [-0.01, 0.012, -5.406], [-1.572, 2.724, -5.43], [-3.139, 5.446, -5.426], [-6.294, -3.633, -4.761], [-1.57, 4.538, -4.761], [-4.721, -0.909, -4.769], [-6.291, 1.816, -4.788], [-1.572, -0.904, -4.769], [-3.145, 1.819, -4.761], [-4.716, 4.538, -4.769], [-6.291, -3.632, -2.798], [-1.573, 4.54, -2.798], [-4.718, -0.908, -2.798], [-6.291, 1.816, -2.798], [-1.573, -0.908, -2.798], [-3.145, 1.816, -2.798], [-4.718, 4.54, -2.798], [-4.718, -2.724, -2.226], [-6.291, 0.0, -2.226], [-3.145, 0.0, -2.226], [-4.718, 2.724, -2.226], [0.0, 0.0, -2.226], [-1.573, 2.724, -2.226], [-3.145, 5.448, -2.226], [-4.718, -2.724, -0.334], [-6.291, 0.0, -0.334], [-3.145, 0.0, -0.334], [-4.718, 2.724, -0.334], [0.0, 0.0, -0.334], [-1.573, 2.724, -0.334], [-3.145, 5.448, -0.334], [-6.291, -3.632, 0.334], [-1.573, 4.54, 0.334], [-4.718, -0.908, 0.334], [-6.291, 1.816, 0.334], [-1.573, -0.908, 0.334], [-3.145, 1.816, 0.334], [-4.718, 4.54, 0.334], [-6.291, -3.632, 2.3], [-1.573, 4.54, 2.3], [-4.718, -0.908, 2.3], [-6.291, 1.816, 2.3], [-1.573, -0.908, 2.3], [-3.145, 1.816, 2.3], [-4.718, 4.54, 2.3], [-4.718, -2.724, 2.872], [-6.291, 0.0, 2.872], [-3.145, 0.0, 2.872], [-4.718, 2.724, 2.872], [0.0, 0.0, 2.872], [-1.573, 2.724, 2.872], [-3.145, 5.448, 2.872], [-4.722, -2.732, 4.775], [-6.303, -0.009, 4.767], [-3.146, 0.006, 4.775], [-4.707, 2.725, 4.772], [-0.007, 0.015, 4.776], [-1.569, 2.72, 4.763], [-3.144, 5.444, 4.778], [-6.303, -3.615, 5.457], [-1.577, 4.516, 5.441], [-4.722, -0.912, 5.408], [-6.292, 1.816, 5.389], [-1.574, -0.909, 5.417], [-3.127, 1.826, 5.442], [-4.721, 4.54, 5.427], [-3.114, 5.434, 7.932], [-4.721, -2.708, 7.978], [-3.174, 0.013, 7.918], [-6.295, 1.816, 7.335], [-6.305, -3.606, 7.442], [-3.123, 1.83, 7.414], [-1.576, 4.5, 7.409], [-4.714, 4.538, 7.41], [-1.572, -0.908, 7.396], [-4.728, -0.911, 7.363], [-4.724, 2.693, 7.919], [-6.269, -5.433, 7.912], [-6.307, -0.0, 7.912], [-1.58, 2.722, 8.173], [-1.604, -0.864, 10.173], [-4.668, 4.48, 10.249], [-4.823, -0.842, 10.515], [-4.798, 2.694, 9.798], [-7.853, 2.665, 9.791], [-6.304, 0.044, 9.75], [-1.589, 2.716, 10.132], [-6.323, 1.785, 10.487], [-3.195, -0.005, 9.794], [-3.109, 5.461, 9.867], [-4.653, -2.705, 9.886], [-3.33, 1.753, 11.117], [-1.475, 4.672, 11.166], [-6.198, -3.747, 11.061], [-3.402, -1.916, 12.534], [-6.391, 1.629, 13.299], [-5.89, -2.419, 13.841], [-2.164, 0.4, 13.689], [-3.324, 4.068, 13.605], [-1.753, 2.529, 15.827], [-4.808, -0.183, 15.555], [-2.442, 6.51, 15.477], [-5.671, 3.86, 15.562], [-7.184, -0.564, 17.499], [-4.159, 1.996, 17.526], [-6.369, -4.833, 17.463], [-3.242, -2.026, 17.443], [-2.365, 0.243, 19.422], [-5.695, -2.424, 19.384], [-3.314, 4.213, 19.407], [-6.446, 1.608, 19.595]]}}, {"contact_face": "(111)", "contact_strains_percent": [-5.9, -5.9], "area_angstrom2": 60.0, "formula": "Al28Bi12Er16Ga32N63", "electron_barrier_eV": 1.5, "hole_barrier_eV": 2.68, "interface_energy_J_per_m2": 0.58, "rough_electron_barrier_at_the_opposite_face_eV": 2.81, "k_mesh": [4, 4, 1], "largest_force_eV_per_angstrom": 0.093, "relaxation_settled": true, "thickest_mixed_layer_angstrom": 1.8, "contact_atoms": 28, "contact_atoms_over_3.6_angstrom_from_the_semiconductors": 16, "structure_from_the_learned_potential": {"lattice_angstrom": [[-1.573, 8.172, 0.0], [-6.291, -5.448, 0.0], [1.703, -0.806, 36.227]], "species": ["Bi", "Bi", "Bi", "Bi", "Er", "Er", "Er", "Er", "N", "N", "N", "N", "N", "N", "N", "Ga", "Ga", "Ga", "Ga", "Ga", "Ga", "N", "N", "N", "N", "N", "N", "N", "Al", "Al", "Al", "Al", "Al", "Al", "Al", "N", "N", "N", "N", "N", "N", "N", "Ga", "Ga", "Ga", "Ga", "Ga", "Ga", "Ga", "N", "N", "N", "N", "N", "N", "N", "Al", "Al", "Al", "Al", "Al", "Al", "Al", "N", "N", "N", "N", "N", "N", "N", "Ga", "Ga", "Ga", "Ga", "Ga", "Ga", "Ga", "N", "N", "N", "N", "N", "N", "N", "Al", "Al", "Al", "Al", "Al", "Al", "Al", "N", "N", "N", "N", "N", "N", "N", "Ga", "Ga", "Ga", "Ga", "Ga", "Ga", "Ga", "Al", "Al", "Al", "N", "N", "N", "N", "N", "N", "N", "Al", "Al", "Al", "Al", "Ga", "Ga", "Ga", "N", "N", "N", "N", "Ga", "N", "N", "N", "Er", "Er", "Er", "Er", "Ga", "Bi", "Bi", "Bi", "Bi", "Er", "Er", "Er", "Er", "Bi", "Bi", "Bi", "Bi", "Er", "Er", "Er", "Er"], "cartesian_positions_angstrom": [[-3.144, 5.442, -14.523], [-5.638, -1.396, -14.259], [-6.236, 2.856, -14.233], [-2.275, 1.267, -14.247], [-7.43, 0.755, -12.209], [-3.492, 3.331, -12.204], [-3.239, -1.367, -12.21], [-6.292, -3.636, -11.563], [-1.544, 7.905, -10.784], [-4.51, -2.569, -10.783], [-1.816, 2.824, -10.781], [-3.149, 5.444, -10.805], [-4.72, 2.741, -10.459], [-3.131, -0.012, -10.463], [-6.31, -0.013, -10.46], [-1.588, 4.465, -9.836], [-1.506, -0.886, -9.837], [-4.777, 4.585, -9.835], [-3.118, 1.775, -9.796], [-4.767, -0.916, -9.795], [-6.274, 1.857, -9.796], [-1.595, 4.527, -7.911], [-1.552, -0.922, -7.911], [-4.718, 4.564, -7.911], [-6.293, 1.823, -7.874], [-3.137, 1.812, -7.874], [-4.725, -0.915, -7.874], [-6.292, -3.633, -7.825], [-3.14, -0.012, -7.319], [-1.525, 2.689, -7.318], [-4.772, -2.749, -7.318], [-6.304, 0.0, -7.319], [-6.285, -5.39, -7.318], [-4.711, 2.733, -7.32], [-3.146, 5.447, -7.309], [-4.707, -2.72, -5.413], [-6.295, -0.003, -5.432], [-3.142, -0.001, -5.432], [-4.721, 2.728, -5.432], [-0.004, -0.013, -5.414], [-1.584, 2.733, -5.414], [-3.147, 5.448, -5.428], [-6.292, -3.632, -4.781], [-1.575, 4.538, -4.757], [-4.717, -0.91, -4.763], [-6.295, 1.816, -4.763], [-1.57, -0.908, -4.757], [-3.145, 1.819, -4.763], [-4.721, 4.543, -4.757], [-6.291, -3.632, -2.798], [-1.573, 4.54, -2.798], [-4.718, -0.908, -2.798], [-6.291, 1.816, -2.798], [-1.573, -0.908, -2.798], [-3.145, 1.816, -2.798], [-4.718, 4.54, -2.798], [-4.718, -2.724, -2.226], [-6.291, 0.0, -2.226], [-3.145, 0.0, -2.226], [-4.718, 2.724, -2.226], [0.0, 0.0, -2.226], [-1.573, 2.724, -2.226], [-3.145, 5.448, -2.226], [-4.718, -2.724, -0.334], [-6.291, 0.0, -0.334], [-3.145, 0.0, -0.334], [-4.718, 2.724, -0.334], [0.0, 0.0, -0.334], [-1.573, 2.724, -0.334], [-3.145, 5.448, -0.334], [-6.291, -3.632, 0.334], [-1.573, 4.54, 0.334], [-4.718, -0.908, 0.334], [-6.291, 1.816, 0.334], [-1.573, -0.908, 0.334], [-3.145, 1.816, 0.334], [-4.718, 4.54, 0.334], [-6.291, -3.632, 2.3], [-1.573, 4.54, 2.3], [-4.718, -0.908, 2.3], [-6.291, 1.816, 2.3], [-1.573, -0.908, 2.3], [-3.145, 1.816, 2.3], [-4.718, 4.54, 2.3], [-4.718, -2.724, 2.872], [-6.291, 0.0, 2.872], [-3.145, 0.0, 2.872], [-4.718, 2.724, 2.872], [0.0, 0.0, 2.872], [-1.573, 2.724, 2.872], [-3.145, 5.448, 2.872], [-4.712, -2.718, 4.786], [-6.274, -0.003, 4.784], [-3.151, -0.0, 4.761], [-4.716, 2.729, 4.801], [-0.004, -0.004, 4.782], [-1.584, 2.714, 4.77], [-3.158, 5.458, 4.787], [-6.29, -3.626, 5.396], [-1.574, 4.538, 5.373], [-4.692, -0.905, 5.443], [-6.295, 1.815, 5.406], [-1.594, -0.889, 5.427], [-3.146, 1.79, 5.43], [-4.722, 4.547, 5.424], [-4.676, 2.688, 7.904], [-4.785, -2.7, 7.972], [-0.039, 0.025, 7.895], [-1.572, 4.54, 7.325], [-4.678, -0.914, 7.431], [-3.151, 1.767, 7.409], [-1.603, -0.872, 7.4], [-6.288, 1.811, 7.431], [-4.72, 4.551, 7.511], [-6.299, -3.62, 7.363], [-6.277, -0.054, 7.869], [-1.598, 2.723, 7.883], [-3.081, 5.506, 7.891], [-3.141, -0.007, 8.18], [-4.68, 4.607, 9.926], [-6.301, 1.775, 10.0], [-6.488, -3.672, 10.526], [-6.293, -0.037, 9.759], [-1.597, 2.765, 9.727], [-3.074, 5.47, 9.792], [-3.147, -0.003, 10.124], [-1.55, 4.523, 10.408], [-4.723, 2.741, 9.91], [-6.301, -5.468, 9.792], [-4.788, -2.785, 9.961], [-3.038, 1.972, 11.195], [-1.435, -0.963, 11.212], [-4.877, -0.925, 11.191], [-6.28, 3.774, 12.408], [-1.421, 4.482, 12.876], [-3.053, 0.094, 13.894], [-7.01, 1.412, 13.917], [-3.826, 4.184, 13.961], [-6.066, -2.56, 14.228], [-1.461, 4.66, 16.096], [-4.566, 1.856, 15.947], [-0.729, 0.528, 15.964], [-3.7, -2.088, 16.056], [-2.984, 6.509, 18.027], [-6.161, 3.72, 17.849], [-2.262, 2.343, 17.956], [-5.349, -0.347, 17.988], [-6.146, -2.696, 19.894], [-3.018, 0.11, 20.065], [-6.865, 1.522, 19.939], [-3.867, 4.204, 19.907]]}, "structure_relaxed_in_r2scan": {"lattice_angstrom": [[-1.573, 8.172, 0.0], [-6.291, -5.448, 0.0], [1.714, -0.804, 36.008]], "species": ["Bi", "Bi", "Bi", "Bi", "Er", "Er", "Er", "Er", "N", "N", "N", "N", "N", "N", "N", "Ga", "Ga", "Ga", "Ga", "Ga", "Ga", "N", "N", "N", "N", "N", "N", "N", "Al", "Al", "Al", "Al", "Al", "Al", "Al", "N", "N", "N", "N", "N", "N", "N", "Ga", "Ga", "Ga", "Ga", "Ga", "Ga", "Ga", "N", "N", "N", "N", "N", "N", "N", "Al", "Al", "Al", "Al", "Al", "Al", "Al", "N", "N", "N", "N", "N", "N", "N", "Ga", "Ga", "Ga", "Ga", "Ga", "Ga", "Ga", "N", "N", "N", "N", "N", "N", "N", "Al", "Al", "Al", "Al", "Al", "Al", "Al", "N", "N", "N", "N", "N", "N", "N", "Ga", "Ga", "Ga", "Ga", "Ga", "Ga", "Ga", "Al", "Al", "Al", "N", "N", "N", "N", "N", "N", "N", "Al", "Al", "Al", "Al", "Ga", "Ga", "Ga", "N", "N", "N", "N", "Ga", "N", "N", "N", "Er", "Er", "Er", "Er", "Ga", "Bi", "Bi", "Bi", "Bi", "Er", "Er", "Er", "Er", "Bi", "Bi", "Bi", "Bi", "Er", "Er", "Er", "Er"], "cartesian_positions_angstrom": [[-3.158, 5.426, -14.461], [-5.651, -1.385, -14.151], [-6.243, 2.877, -14.13], [-2.292, 1.226, -14.135], [-7.483, 0.796, -12.155], [-3.422, 3.358, -12.14], [-3.246, -1.429, -12.154], [-6.289, -3.63, -11.565], [-1.54, 7.947, -10.766], [-4.541, -2.583, -10.76], [-1.78, 2.806, -10.756], [-3.145, 5.446, -10.809], [-4.7, 2.742, -10.469], [-3.138, -0.025, -10.471], [-6.314, 0.005, -10.474], [-1.569, 4.463, -9.832], [-1.506, -0.869, -9.836], [-4.788, 4.577, -9.833], [-3.113, 1.76, -9.797], [-4.78, -0.909, -9.799], [-6.261, 1.87, -9.802], [-1.595, 4.529, -7.904], [-1.551, -0.922, -7.906], [-4.717, 4.566, -7.904], [-6.291, 1.826, -7.873], [-3.136, 1.81, -7.87], [-4.727, -0.913, -7.871], [-6.29, -3.632, -7.808], [-3.14, -0.013, -7.32], [-1.525, 2.688, -7.318], [-4.772, -2.747, -7.318], [-6.304, 0.003, -7.319], [-6.284, -5.39, -7.319], [-4.71, 2.734, -7.32], [-3.145, 5.448, -7.309], [-4.704, -2.72, -5.407], [-6.293, -0.003, -5.427], [-3.141, -0.001, -5.427], [-4.719, 2.727, -5.427], [-0.003, -0.015, -5.408], [-1.583, 2.734, -5.407], [-3.145, 5.448, -5.423], [-6.291, -3.632, -4.785], [-1.574, 4.539, -4.759], [-4.716, -0.91, -4.765], [-6.294, 1.815, -4.766], [-1.57, -0.909, -4.759], [-3.145, 1.819, -4.766], [-4.718, 4.542, -4.759], [-6.291, -3.632, -2.798], [-1.573, 4.54, -2.798], [-4.718, -0.908, -2.798], [-6.291, 1.816, -2.798], [-1.573, -0.908, -2.798], [-3.145, 1.816, -2.798], [-4.718, 4.54, -2.798], [-4.718, -2.724, -2.226], [-6.291, 0.0, -2.226], [-3.145, 0.0, -2.226], [-4.718, 2.724, -2.226], [0.0, 0.0, -2.226], [-1.573, 2.724, -2.226], [-3.145, 5.448, -2.226], [-4.718, -2.724, -0.334], [-6.291, 0.0, -0.334], [-3.145, 0.0, -0.334], [-4.718, 2.724, -0.334], [0.0, 0.0, -0.334], [-1.573, 2.724, -0.334], [-3.145, 5.448, -0.334], [-6.291, -3.632, 0.334], [-1.573, 4.54, 0.334], [-4.718, -0.908, 0.334], [-6.291, 1.816, 0.334], [-1.573, -0.908, 0.334], [-3.145, 1.816, 0.334], [-4.718, 4.54, 0.334], [-6.291, -3.632, 2.3], [-1.573, 4.54, 2.3], [-4.718, -0.908, 2.3], [-6.291, 1.816, 2.3], [-1.573, -0.908, 2.3], [-3.145, 1.816, 2.3], [-4.718, 4.54, 2.3], [-4.718, -2.724, 2.872], [-6.291, 0.0, 2.872], [-3.145, 0.0, 2.872], [-4.718, 2.724, 2.872], [0.0, 0.0, 2.872], [-1.573, 2.724, 2.872], [-3.145, 5.448, 2.872], [-4.715, -2.718, 4.768], [-6.277, -0.001, 4.779], [-3.15, 0.003, 4.76], [-4.715, 2.723, 4.777], [0.0, -0.006, 4.776], [-1.584, 2.718, 4.767], [-3.15, 5.457, 4.769], [-6.29, -3.626, 5.406], [-1.574, 4.541, 5.398], [-4.696, -0.908, 5.45], [-6.285, 1.817, 5.426], [-1.593, -0.895, 5.433], [-3.15, 1.798, 5.446], [-4.72, 4.542, 5.422], [-4.677, 2.75, 7.959], [-4.733, -2.734, 7.974], [-0.036, 0.014, 7.906], [-1.572, 4.545, 7.35], [-4.687, -0.915, 7.424], [-3.154, 1.79, 7.418], [-1.607, -0.883, 7.395], [-6.277, 1.82, 7.426], [-4.717, 4.549, 7.389], [-6.296, -3.626, 7.357], [-6.275, -0.04, 7.911], [-1.584, 2.724, 7.915], [-3.136, 5.475, 7.92], [-3.148, 0.0, 8.156], [-4.666, 4.668, 10.476], [-6.289, 1.816, 10.07], [-6.415, -3.652, 10.526], [-6.291, -0.011, 9.807], [-1.588, 2.757, 9.765], [-3.104, 5.464, 9.779], [-3.152, 0.01, 10.111], [-1.572, 4.539, 10.421], [-4.716, 2.785, 9.908], [-6.309, -5.46, 9.787], [-4.786, -2.773, 9.86], [-3.076, 1.971, 11.139], [-1.456, -0.972, 11.123], [-4.834, -0.99, 11.119], [-6.265, 3.869, 12.59], [-1.519, 4.538, 12.897], [-3.036, 0.049, 13.891], [-6.995, 1.425, 13.973], [-3.816, 4.085, 14.157], [-6.124, -2.485, 14.26], [-1.48, 4.644, 16.157], [-4.555, 1.791, 16.021], [-0.756, 0.573, 15.994], [-3.715, -2.122, 16.066], [-3.001, 6.532, 17.99], [-6.175, 3.693, 17.81], [-2.274, 2.33, 17.968], [-5.349, -0.392, 17.978], [-6.144, -2.721, 19.868], [-3.035, 0.091, 20.025], [-6.868, 1.487, 19.855], [-3.887, 4.242, 19.848]]}}], "notes_on_the_results": {"notes": ["in 1 of its 2 cells the two crystals have mixed, so the interface isn't abrupt: the barrier there is that of the mixed layer found, and not of the contact's own crystal and face, and the interface energy includes the heat of that reaction, as far as this thin cell and short search let it go", "the search could add or remove atoms at the chemical potentials given, as if from a reservoir, and the interface energy includes what that gained; had the two crystals been their only source, with pure elements left over or the alloy's proportions shifted, the same cells would give 1.41 J/m², or less if those elements reacted in turn", "the bulk lattices, and any relaxation that isn't's, with its printed forces, are from older builds, which hold a lanthanide's 4f shell in the core by other PAW files: pslibrary's, with an added f projector"]}, "run_times": ["structure search with the learned potential PET-MAD, 2 runs (150 to 151 atoms): 748 to 846 s each on 16 vCPUs (AMD EPYC).", "r²SCAN relaxation in our DFT code, 2 runs (150 to 151 atoms): 223 to 244 s each on 16 vCPUs (AMD EPYC).", "r²SCAN single point of a contact's cell in our DFT code, 2 runs (150 to 151 atoms): 73 to 117 s each on 16 vCPUs (AMD EPYC, Intel Xeon).", "r²SCAN single point of the bulk semiconductor in our DFT code (4 atoms): 4 s on 16 vCPUs (AMD EPYC).", "r²SCAN single points of the bulk references in our DFT code, 3 runs (2 to 4 atoms): 5 to 11 s each on 8 vCPUs (AMD EPYC, Intel Xeon).", "r²SCAN single points of the bulk references in our DFT code, 4 runs (1 to 4 atoms): 4 to 7 s each on 16 vCPUs (AMD EPYC, Intel Xeon)."]}